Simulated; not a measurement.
{"material": "amorphous SiO₂/largely crystalline HfO₂ with an oxide layer of 50% Sc and 50% W", "family": "dipole layers between amorphous silica and largely crystalline hafnia", "design": {"dopant": "W", "codopant": "Sc", "share": 50}, "added_cations_1e14_per_cm2": {"Sc": 3.63, "W": 3.63}, "method": "Learned potentials made this structure. NEP89 quenched the two films, and PET-MAD relaxed them, and then, with every mass set to 25 u, melted the middle of the stack at 5000 K, held it at 3200 K for 4.5 ps, cooled it to 1400 K in 9 ps and then to 100 K, and relaxed it. r²SCAN at 500 eV (PAW, Γ point, dipole correction) then relaxed it for up to 12 steps, towards 0.12 eV/Å. Atoms tagged 0 stayed where the potentials put them, and those tagged 2 moved as one body. The undoped stacks' and crystalline oxides' values were calculated beforehand in the DFT code, with the same PAW files. A threshold shift is the vacuum step of a blank, which is the same stack with a layer of HfO₂, less this stack's.", "check_against_measurements": "This method missed its check: for six elements, differences between mean shifts were 0.32 V off, where 0.25 was allowed and predicting no change gives 0.44. That supports a large change's direction, and not its size. The other quantities are unchecked. Measured with Sc alone, in other stacks: −0.05 V for a whole film of its oxide, with fixed charge taken out (Adachi et al., ECS Transactions 11(4), 157, 2007). No measured shift was compared for W.", "limits": "There is no silicon channel, gate metal or fixed charge, and the layer was put at the interface by hand. The potentials have no explicit long-range electrostatics. PET-MAD's energies favour large dipoles more than r²SCAN's do, so it probably exaggerates differences between layers. The slab's free faces can set its gap. The melt's height is fixed by an assumed volume for each oxide, which the added thickness mostly repeats.", "note": "This is one small glass. Its step scatters from glass to glass by 0.6 to 1.2 V, depending on the layer, so only the mean of many is a prediction. A state's shares are as the DFT code divides it among the atoms, and another division would give other shares.", "zero_of_the_shifts": "The blank only adds HfO₂ to HfO₂, which should shift nothing, yet its vacuum step lies 0.26 ± 0.05 V from that of the stack with no layer, for an unknown cause. So the zero of these shifts is unsure by about that much, and those from the blank were mostly more negative than the measured ones. This layer's mean shift is negative from the blank and positive from the stack with no layer, so the calculation doesn't show which way it moves a threshold.", "threshold_shift_of_all_cells_V": {"mean": -0.121, "standard_error": 0.074, "cells": 128, "mean_from_the_stack_with_no_layer": 0.144}, "r2SCAN": {"vacuum_step_hafnia_less_silica_eV": -1.38, "slab_gap_eV": 3.52, "highest_filled_state_shares": {"Si": 0.0, "O": 0.95, "Hf": 0.05, "W": 0.0, "Sc": 0.0}, "lowest_empty_state_shares": {"Si": 0.0, "O": 0.35, "Hf": 0.04, "W": 0.56, "Sc": 0.05}, "threshold_shift_V": -0.415, "largest_force_left_eV_per_angstrom": 0.04, "dopants": {"Sc": {"effective_coordination_number": 5.29, "oxygen_bond_angstrom": 2.114, "share_of_its_oxygens_on_Si": 0.0, "share_of_its_oxygens_on_Hf": 0.63}, "W": {"effective_coordination_number": 4.25, "oxygen_bond_angstrom": 1.817, "share_of_its_oxygens_on_Si": 0.12, "share_of_its_oxygens_on_Hf": 0.29}}, "Si_O_Si_bridges": 47, "oxygens_on_one_Si": 2, "O_O_bonds": 0}, "structure_from_the_learned_potentials": {"cell_angstrom": [10.5, 10.5, 30.0], "elements": "Si O O Si O O Si O O O O O O O O O O O Si Si O Si O O O O Si Si O O Si O O Si Si O Si O Si Si O O O O Si Si O O O O O O O Si Si O O O Si Si Si O O Si O O O Si O O O Si O O O O Hf O O O O Hf O O O O Hf O O O O O O Hf O Hf O O Hf O O O O Hf Hf Hf Hf Hf O Hf Hf Hf Hf O Hf Hf Hf O Hf O O O O Hf O Hf O O O O O O O O O O Hf O O Hf O Hf O O W O Sc O Sc O O Sc O O O O O O O O W O O O W O O Sc O W", "tags": "00100110100011011001000010011011101100100111100001101101110010010111010111121121111211222212122221221222112121112122112211122111221212221122211211111111111111111111111111", "positions_angstrom": [[9.808, 4.388, 6.213], [6.827, 3.411, 8.007], [9.588, 6.886, 12.351], [0.954, 9.727, 6.661], [6.502, 7.398, 5.665], [4.858, 6.782, 10.117], [2.975, 4.492, 9.368], [2.878, 5.903, 8.569], [8.6, 7.645, 9.983], [0.759, 0.532, 5.675], [5.803, 4.938, 6.217], [9.678, 7.114, 7.669], [5.31, 5.67, 12.416], [4.043, 1.403, 11.784], [9.866, 4.404, 7.828], [2.923, 8.292, 9.394], [9.3, 1.318, 12.214], [4.779, 7.23, 7.502], [6.358, 0.833, 6.649], [8.24, 0.145, 12.608], [8.28, 4.0, 5.819], [10.03, 7.358, 6.106], [0.396, 3.266, 5.721], [7.738, 0.859, 7.548], [6.288, 4.498, 10.29], [0.888, 8.255, 5.98], [6.811, 3.658, 6.411], [9.56, 8.057, 11.235], [2.666, 9.77, 11.515], [4.859, 0.7, 7.365], [10.424, 4.11, 9.343], [2.944, 7.196, 11.837], [6.016, 3.061, 12.46], [3.263, 0.778, 7.799], [5.819, 3.354, 9.267], [3.295, 4.783, 10.943], [3.914, 7.117, 8.845], [10.159, 9.804, 7.683], [5.655, 1.69, 11.667], [6.037, 6.415, 6.86], [4.265, 3.652, 8.826], [10.25, 4.468, 13.231], [5.952, 1.934, 10.069], [1.523, 3.812, 9.227], [4.108, 6.12, 11.42], [0.844, 1.93, 6.526], [7.196, 6.24, 8.019], [6.655, 10.052, 5.668], [10.175, 5.834, 5.539], [1.228, 1.357, 11.078], [10.102, 5.233, 10.503], [2.39, 1.992, 7.089], [0.616, 8.322, 10.811], [2.772, 0.774, 10.958], [7.415, 8.677, 6.062], [8.784, 9.28, 11.952], [9.74, 2.868, 10.12], [3.174, 0.89, 9.397], [9.21, 0.554, 8.194], [8.287, 7.394, 8.437], [10.117, 1.473, 10.814], [6.299, 2.237, 5.804], [8.869, 8.301, 5.418], [2.25, 8.352, 10.892], [10.222, 1.77, 7.725], [7.928, 4.893, 12.195], [6.702, 0.54, 12.229], [6.396, 4.541, 11.906], [7.6, 8.695, 7.704], [9.347, 0.42, 9.806], [2.43, 9.941, 7.329], [9.481, 5.298, 12.041], [6.131, 0.299, 20.917], [8.012, 3.262, 18.946], [4.434, 0.022, 14.827], [6.24, 9.102, 24.571], [6.3, 4.304, 19.325], [2.728, 5.577, 20.905], [2.742, 9.105, 24.573], [2.732, 2.877, 20.667], [5.64, 1.94, 16.527], [9.635, 9.648, 19.228], [7.912, 0.43, 19.101], [4.486, 6.699, 22.569], [2.68, 0.304, 20.824], [7.998, 8.442, 18.857], [4.485, 2.702, 24.145], [9.738, 6.663, 24.53], [0.988, 9.424, 22.76], [2.738, 3.85, 24.582], [0.716, 0.322, 15.304], [6.236, 1.409, 24.516], [4.464, 0.397, 18.965], [2.739, 0.039, 23.039], [0.981, 1.454, 22.56], [6.24, 0.04, 23.043], [4.484, 1.449, 22.559], [9.736, 8.162, 20.675], [9.74, 0.043, 23.046], [9.74, 9.107, 24.578], [9.738, 5.625, 20.765], [4.489, 9.422, 22.754], [7.989, 1.453, 22.564], [4.49, 7.956, 24.149], [1.012, 1.78, 20.423], [8.07, 1.852, 20.468], [0.986, 2.701, 24.15], [4.398, 6.819, 17.258], [6.233, 3.85, 24.572], [2.677, 9.632, 19.094], [7.982, 7.023, 20.42], [0.941, 7.001, 20.433], [7.991, 7.956, 24.15], [6.257, 2.837, 20.752], [6.237, 5.29, 23.049], [2.737, 5.291, 23.055], [4.454, 7.081, 20.547], [9.867, 2.901, 20.559], [0.989, 7.958, 24.155], [9.736, 1.411, 24.52], [10.129, 8.181, 15.714], [2.672, 8.135, 20.571], [0.837, 8.403, 18.687], [9.738, 5.293, 23.056], [7.992, 6.702, 22.568], [2.773, 4.349, 19.205], [0.94, 0.486, 18.806], [1.195, 5.762, 18.825], [7.989, 4.176, 22.763], [7.992, 9.424, 22.757], [6.104, 4.478, 17.175], [2.739, 6.662, 24.526], [7.805, 5.776, 18.83], [2.734, 1.408, 24.511], [0.988, 4.177, 22.768], [6.242, 6.66, 24.52], [6.273, 9.648, 19.17], [9.794, 0.354, 20.881], [4.484, 4.173, 22.758], [7.987, 2.704, 24.15], [9.736, 3.852, 24.582], [4.51, 1.733, 20.469], [5.811, 9.81, 17.086], [0.984, 6.704, 22.572], [4.516, 0.408, 16.475], [3.211, 2.216, 16.465], [9.737, 4.409, 19.053], [3.383, 4.819, 17.1], [7.612, 5.83, 16.718], [4.421, 8.305, 18.749], [6.277, 5.592, 20.942], [1.392, 1.611, 16.986], [4.736, 4.057, 14.793], [4.548, 5.76, 19.048], [2.807, 10.331, 17.11], [6.124, 7.052, 16.404], [1.189, 3.081, 18.586], [2.714, 7.511, 16.64], [4.529, 3.196, 18.914], [8.367, 4.943, 15.048], [4.627, 3.561, 16.403], [9.314, 10.355, 17.135], [9.755, 5.343, 17.059], [0.151, 2.976, 15.815], [10.147, 4.567, 15.167], [8.458, 10.381, 14.241], [6.204, 8.135, 20.616], [0.922, 6.888, 16.986], [0.974, 5.748, 15.253], [9.746, 9.895, 15.512]]}, "structure_after_r2SCAN": {"cell_angstrom": [10.5, 10.5, 30.0], "elements": "Si O O Si O O Si O O O O O O O O O O O Si Si O Si O O O O Si Si O O Si O O Si Si O Si O Si Si O O O O Si Si O O O O O O O Si Si O O O Si Si Si O O Si O O O Si O O O Si O O O O Hf O O O O Hf O O O O Hf O O O O O O Hf O Hf O O Hf O O O O Hf Hf Hf Hf Hf O Hf Hf Hf Hf O Hf Hf Hf O Hf O O O O Hf O Hf O O O O O O O O O O Hf O O Hf O Hf O O W O Sc O Sc O O Sc O O O O O O O O W O O O W O O Sc O W", "tags": "00100110100011011001000010011011101100100111100001101101110010010111010111121121111211222212122221221222112121112122112211122111221212221122211211111111111111111111111111", "positions_angstrom": [[9.808, 4.388, 6.213], [6.827, 3.411, 8.007], [9.553, 6.945, 12.324], [0.954, 9.727, 6.661], [6.502, 7.398, 5.665], [4.85, 6.803, 10.119], [2.98, 4.496, 9.371], [2.878, 5.903, 8.569], [8.586, 7.688, 9.977], [0.759, 0.532, 5.675], [5.803, 4.938, 6.217], [9.678, 7.114, 7.669], [5.317, 5.722, 12.398], [3.99, 1.483, 11.76], [9.866, 4.404, 7.828], [2.912, 8.291, 9.387], [9.236, 1.387, 12.17], [4.779, 7.23, 7.502], [6.358, 0.833, 6.649], [8.166, 0.219, 12.538], [8.28, 4.0, 5.819], [10.03, 7.358, 6.106], [0.396, 3.266, 5.721], [7.738, 0.859, 7.548], [6.254, 4.528, 10.265], [0.888, 8.255, 5.98], [6.811, 3.658, 6.411], [9.542, 8.123, 11.224], [2.665, 9.799, 11.497], [4.859, 0.7, 7.365], [10.433, 4.137, 9.335], [2.927, 7.226, 11.83], [5.994, 3.104, 12.439], [3.263, 0.778, 7.799], [5.814, 3.37, 9.256], [3.3, 4.808, 10.941], [3.914, 7.117, 8.845], [10.159, 9.804, 7.683], [5.602, 1.739, 11.642], [6.037, 6.415, 6.86], [4.265, 3.652, 8.826], [10.193, 4.56, 13.198], [5.931, 1.959, 10.053], [1.528, 3.815, 9.231], [4.095, 6.153, 11.425], [0.844, 1.93, 6.526], [7.196, 6.24, 8.019], [6.655, 10.052, 5.668], [10.175, 5.834, 5.539], [1.198, 1.378, 11.069], [10.11, 5.282, 10.468], [2.39, 1.992, 7.089], [0.602, 8.371, 10.804], [2.742, 0.806, 10.949], [7.415, 8.677, 6.062], [8.772, 9.349, 11.945], [9.73, 2.907, 10.104], [3.157, 0.897, 9.392], [9.21, 0.554, 8.194], [8.287, 7.394, 8.437], [10.094, 1.512, 10.798], [6.299, 2.237, 5.804], [8.869, 8.301, 5.418], [2.238, 8.38, 10.88], [10.222, 1.77, 7.725], [7.912, 4.938, 12.107], [6.629, 0.56, 12.153], [6.378, 4.583, 11.876], [7.6, 8.695, 7.704], [9.34, 0.439, 9.802], [2.43, 9.941, 7.329], [9.455, 5.365, 11.985], [5.957, 0.826, 20.715], [7.801, 3.748, 18.764], [4.203, 0.487, 14.647], [6.038, 9.643, 24.384], [6.09, 4.798, 19.142], [2.54, 6.088, 20.714], [2.54, 9.646, 24.386], [2.541, 3.386, 20.509], [5.428, 2.376, 16.346], [9.454, 10.128, 19.066], [7.725, 0.92, 18.892], [4.284, 7.24, 22.381], [2.494, 0.818, 20.649], [7.813, 8.933, 18.675], [4.283, 3.243, 23.957], [9.536, 7.204, 24.342], [0.786, 9.965, 22.572], [2.536, 4.391, 24.395], [0.606, 0.669, 15.075], [6.034, 1.95, 24.328], [4.262, 0.874, 18.781], [2.537, 0.58, 22.852], [0.779, 1.995, 22.372], [6.038, 0.581, 22.855], [4.282, 1.99, 22.372], [9.538, 8.662, 20.507], [9.538, 0.584, 22.858], [9.538, 9.648, 24.39], [9.527, 6.135, 20.574], [4.287, 9.963, 22.566], [7.787, 1.994, 22.376], [4.288, 8.497, 23.962], [0.819, 2.284, 20.247], [7.854, 2.339, 20.273], [0.784, 3.242, 23.962], [4.228, 7.279, 17.062], [6.031, 4.391, 24.385], [2.489, 10.104, 18.938], [7.779, 7.518, 20.222], [0.746, 7.5, 20.244], [7.789, 8.497, 23.963], [6.049, 3.352, 20.572], [6.035, 5.831, 22.861], [2.535, 5.832, 22.868], [4.26, 7.567, 20.351], [9.662, 3.398, 20.375], [0.787, 8.499, 23.967], [9.534, 1.952, 24.333], [10.02, 8.527, 15.607], [2.481, 8.636, 20.414], [0.658, 8.858, 18.528], [9.536, 5.834, 22.869], [7.79, 7.243, 22.38], [2.57, 4.824, 19.036], [0.762, 0.944, 18.662], [0.996, 6.22, 18.657], [7.787, 4.717, 22.575], [7.79, 9.966, 22.57], [5.895, 4.916, 16.977], [2.537, 7.204, 24.338], [7.582, 6.268, 18.626], [2.532, 1.949, 24.323], [0.786, 4.718, 22.58], [6.04, 7.201, 24.333], [6.089, 10.142, 18.976], [9.588, 0.867, 20.698], [4.282, 4.714, 22.57], [7.785, 3.245, 23.962], [9.534, 4.394, 24.394], [4.311, 2.227, 20.278], [5.586, 10.246, 16.898], [0.782, 7.245, 22.384], [4.291, 0.851, 16.3], [3.0, 2.628, 16.348], [9.53, 4.878, 18.891], [3.171, 5.259, 16.939], [7.423, 6.239, 16.505], [4.209, 8.765, 18.556], [6.075, 6.111, 20.751], [1.174, 2.004, 16.854], [4.442, 4.423, 14.624], [4.36, 6.228, 18.857], [2.601, 10.74, 16.942], [5.952, 7.476, 16.205], [1.009, 3.532, 18.432], [2.542, 7.92, 16.425], [4.328, 3.665, 18.724], [8.212, 5.305, 14.863], [4.4, 3.983, 16.256], [9.24, 10.807, 16.983], [9.546, 5.715, 16.904], [-0.12, 3.272, 15.79], [9.967, 4.867, 15.088], [8.29, 10.557, 14.176], [5.999, 8.647, 20.415], [0.779, 7.26, 16.8], [0.818, 6.022, 15.136], [9.662, 10.242, 15.385]]}, "run_times": ["melt and quench of 2 cells with the learned potential PET-MAD, 64 runs (170 atoms): 4,254 to 5,451 s each on 4 vCPUs (AMD EPYC).", "r²SCAN relaxation, 128 runs (170 atoms): 150 to 1,060 s each on 16 vCPUs (AMD EPYC, Intel Xeon).", "HSE06 single point, 4 runs (170 atoms): 448 to 1,343 s each on 16 vCPUs (AMD EPYC, Intel Xeon)."]}